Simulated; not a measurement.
{"formula": "GaTaO4", "space_group": "Cmmm", "property": "band gap", "method": {"name": "HSE06, without phonons or spin–orbit coupling, but for the values that name the coupling", "program": "dft", "known_error": "In our tests on 25 oxides of early transition metals to which it gave 2 to 4 eV, HSE06 missed the measured gap, mostly an edge of absorption, by 0.4 eV on average, and was usually too wide."}, "notes": ["The change that spin–orbit coupling makes to the gap is from HSE06 made self-consistent with it."], "caution": "The crystal's structure or ground state is in some doubt; see the notes after the results.", "structure": {"cell": {"a": 6.472, "b": 6.667, "c": 3.025}, "sites": [["Ga", "2a", 0, 0, 0], ["Ta", "2c", 0.5, 0, 0.5], ["O", "4h", 0.1956, 0, 0.5], ["O", "4i", 0, 0.3061, 0]], "relaxed_in": "r²SCAN", "starting_structure": "a calculated one from the Alexandria database"}, "values": {"band_gap_eV": 3.63, "gap_type": "direct", "valence_top_at": "Γ", "conduction_bottom_at": "Γ", "least_direct_gap_eV": 3.63, "band_gap_with_spin_orbit_eV": 3.64, "least_direct_gap_with_spin_orbit_eV": 3.64}, "measured": ["Measured on GaTaO4 (P2/c): band gap 4.61 eV (powder, diffuse reflectance)."], "ground_state": {"method": "r²SCAN", "program": "dft", "energy_above_hull_meV_per_atom": 30, "band_gap_eV": 2.54, "band_gap_with_spin_orbit_eV": 2.54, "magnetic_order": "none"}, "notes_on_the_results": {"notes": ["The remaining notes are on the crystal's structure and ground state.", "The crystal lies 30 meV per atom above another structure of this formula, one built by analogy with a form of InTaO₄, in space group P2/c."]}, "run_times": {"this_property": ["HSE06 single point, 2 runs (6 atoms): 6 s (54 k-points) and 8 s (128 k-points) on 16 vCPUs (AMD EPYC).", "HSE06+SOC single point (6 atoms, 54 k-points): 10 s on 16 vCPUs (AMD EPYC).", "Together these used 6.4 vCPU-minutes."]}}